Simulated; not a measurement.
{"material": "amorphous B₆₇Si₃₃ oxynitride with 26% N", "nominal_atomic_percent": {"B": 27.09, "N": 15.49, "O": 44.08, "Si": 13.34}, "how_its_cells_were_made": "The learned potential PET-MAD-S 1.6 cooled 6 melts of about 103 atoms (starting temperature 3800 to 4400 K) at 110 to 120 K/ps, with its pressure corrected to DFT's, to 45% of their starting temperature, and then to 300 K in a few ps. VASP, in r²SCAN+rVV10 without spin, then relaxed each glass's atoms and volume at 0 K. Springs kept the hot anions from pairing. So fast a quench leaves more disorder than a real glass has, and the composition may really crystallise or unmix.", "caution": "Some of these results are doubtful; see the notes after them.", "cell": "Number 2 of 6. One cell's values scatter about the glass's.", "atoms_in_the_cell": {"B": 28, "N": 16, "O": 46, "Si": 14}, "structure": {"method": "A learned potential's quench, last relaxed in r²SCAN+rVV10 by our DFT code.", "cubic_cell_side_angstrom": 11.196, "positions_angstrom": {"B": [[9.09, 2.92, 10.26], [2.35, 1.28, 0.93], [3.35, 1.79, 7.22], [10.1, 1.04, 7.26], [2.91, 8.47, 5.38], [2.5, 10.8, 6.18], [10.65, 6.68, 0.46], [2.62, 8.89, 7.69], [4.32, 7.09, 0.11], [8.25, 1.93, 1.2], [1.71, 1.81, 5.41], [8.52, 10.74, 6.35], [1.9, 7.08, 0.79], [4.49, 3.45, 5.78], [2.32, 9.43, 3.86], [5.02, 0.77, 8.66], [6.57, 7.37, 10.08], [5.45, 9.22, 0.06], [6.95, 2.15, 8.83], [6.33, 10.42, 7.17], [9.29, 3.12, 5.93], [10.4, 8.17, 5.31], [0.79, 10.69, 7.97], [0.73, 6.51, 9.69], [0.52, 10.41, 10.34], [6.85, 3.4, 6.54], [10.52, 7.22, 7.77], [2.74, 6.75, 3.24]], "N": [[5.44, 7.83, 10.78], [10.45, 6.24, 1.86], [1.97, 10.15, 7.37], [1.31, 1.26, 1.67], [3.07, 7.78, 0.3], [9.37, 6.46, 11.0], [10.31, 11.02, 2.66], [2.66, 7.98, 4.01], [2.64, 1.06, 6.19], [1.89, 6.41, 2.06], [3.68, 1.37, 8.61], [0.83, 1.41, 4.3], [0.73, 7.0, 11.09], [10.63, 7.73, 6.47], [5.32, 10.87, 7.8], [2.85, 9.92, 5.11]], "O": [[10.19, 8.73, 4.15], [3.0, 8.61, 8.96], [1.56, 2.66, 9.84], [5.78, 3.92, 5.86], [9.09, 9.36, 0.84], [1.57, 10.11, 2.99], [7.33, 10.02, 6.42], [3.65, 5.81, 3.67], [8.1, 4.87, 1.95], [2.97, 8.01, 6.66], [3.87, 3.02, 6.91], [0.7, 4.22, 0.7], [8.13, 2.59, 9.36], [6.39, 9.61, 0.97], [9.83, 2.3, 6.88], [8.08, 3.73, 6.05], [4.46, 5.8, 0.44], [4.39, 10.0, 10.9], [3.72, 3.78, 1.85], [7.01, 6.08, 9.75], [0.19, 10.13, 9.06], [3.34, 1.38, 0.09], [10.81, 11.07, 11.1], [8.43, 0.61, 0.92], [3.89, 3.39, 4.55], [6.04, 1.34, 9.45], [9.98, 3.38, 4.78], [1.76, 10.12, 10.84], [7.49, 2.35, 2.25], [1.36, 3.14, 5.7], [7.95, 9.69, 3.11], [8.88, 2.85, 0.41], [0.18, 0.62, 7.43], [9.15, 10.88, 5.16], [9.02, 0.15, 7.44], [6.06, 3.75, 0.62], [7.74, 7.39, 1.83], [6.63, 2.5, 7.54], [0.37, 7.3, 8.65], [7.63, 8.24, 9.76], [9.32, 6.69, 8.23], [10.29, 3.4, 9.83], [0.96, 5.18, 9.46], [3.93, 3.66, 10.29], [5.87, 4.39, 3.16], [0.71, 4.21, 3.3]], "Si": [[8.8, 6.2, 1.44], [0.34, 3.1, 4.42], [8.5, 6.83, 9.6], [6.88, 3.85, 2.03], [3.14, 2.3, 9.92], [3.02, 9.17, 10.48], [7.73, 8.99, 1.64], [9.72, 10.84, 1.05], [0.76, 0.36, 2.94], [4.25, 4.35, 3.3], [9.37, 10.12, 3.75], [0.57, 3.86, 10.32], [4.52, 4.22, 0.48], [0.63, 5.21, 2.03]]}}, "density": {"method": "The volume that VASP's r²SCAN+rVV10 gave after the learned potential's quench.", "known_error": "It was 4% from the measured density (root mean square) in 45 oxide glasses and dense films.", "g_per_cm3": 1.96}, "thermal_conductivity": {"method": "Calculated by the harmonic theory of Allen and Feldman, in r²SCAN+rVV10 without spin, by our plane-wave PAW DFT code. That relaxed the cell's atoms again at its volume, to 0.003 eV/Å, and found its force constants by perturbation theory, at 500 eV and Γ. They were interpolated to 4×4×4 wavevectors, with the long-ranged forces of the Born charges. A mode's diffusivity sums its couplings to the others by the heat flux, and we gave that sum's delta function a Gaussian's standard deviation of 1.9 meV, which is four spacings of the lower half of the modes. The modes have Bose–Einstein statistics, and the structure is frozen at every temperature. Anharmonicity, the long free paths of sound waves, any electrons' heat and a film's interfaces are left out.", "known_error": "It usually reads low, and it failed its check on films. For about 55 bulk oxide glasses at room temperature, it gave a median 0.8 of the measured value, and 0.65 to 1.1 for eight in ten. About a quarter of those were measured as diffusivities, which we multiplied by our own heat capacities. For 19 oxide and nitride films the median was 0.8 too, but that range was 0.5 to 1.6, and it predicted the changes between one laboratory's films no better than assuming none. In–Zn and In–Ga–Zn oxides read 0.45 to 0.75, and no oxide of Hf or Zr could be checked. Other temperatures are nearly unchecked, and the cold values can be much lower still, as Si₃N₄'s was at 100 K.", "at_300_k_w_per_m_k": 0.689, "along_x_y_and_z_at_300_k_w_per_m_k": [0.814, 0.566, 0.689], "by_temperature_w_per_m_k": {"100 K": 0.311, "150 K": 0.438, "200 K": 0.54, "250 K": 0.622, "300 K": 0.689, "400 K": 0.792, "500 K": 0.863, "600 K": 0.913}}, "dielectric_response": {"method": "Perturbation theory in r²SCAN+rVV10 by our DFT code, on a shifted 2×2×2 mesh, with the ions' part from the harmonic modes at Γ. One soft mode can dominate that part in a cell.", "known_error": "These weren't themselves checked against measurements. In 356 oxide cells both constants were a median 2% above those of a method in VASP, whose static constant erred by about 25% against measured oxides. That one was 1.6 to 1.8 times too high for five of nine films with much La or Zr, and only 0.4 to 0.6 of the four highest measured constants, those of Nb₂O₅, SrTa₂O₆, LaLuO₃ and a bismuth borate.", "electronic_dielectric_constant": 2.37, "static_dielectric_constant": 3.82, "mean_born_charges_e": {"B": 2.09, "N": -1.87, "O": -1.6, "Si": 3.23}}, "notes_on_the_results": {"caution": ["In this cell, as last relaxed in r²SCAN+rVV10 by our DFT code, boron has only two neighbours within 2 Å at 3 of 28 sites. The learned potential's fast quench often leaves such atoms, which a real glass needn't have. In r²SCAN+rVV10, cells with them typically have a harmonic mode at 1,800 to 2,100 cm⁻¹, which cells without them lack."]}, "run_times": ["r²SCAN+rVV10 relaxation, perturbation theory with a field and Allen–Feldman sums in our DFT code (104 atoms): 468 s on 16 vCPUs (AMD EPYC)."]}